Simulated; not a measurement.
{"formula": "Mn2RhPt9", "space_group": "P4/mmm", "property": "orbital make-up of the electronic states", "method": {"name": "r²SCAN, with Löwdin's projections of the states", "program": "our DFT code", "known_error": "In our tests on 61 crystals, our DFT code and VASP agreed within 0.05 eV on a centre and 1 point on a share nine times in ten, but another choice of orbitals often changes a share by 10 to 60% of itself, and typically moves a centre by 0.1 eV, or by 0.3 for an early metal's d and 0.7 for a metal's p."}, "notes": ["Our DFT code projects the states on free atoms' orbitals, made orthogonal by Löwdin's method, and our own script averages over energy, so counts and shares are approximate.", "A shell's centre is the mean energy of the middle 80% of its filled states, over all its element's atoms, and its marks are the means around their 10% and 90% points. Its count includes its share of the bonds, so a formally empty shell has one too.", "Energies are from the Fermi level, and states are counted down to −12 eV. A shell may have gaps between its marks, so its centre is a mean and needn't be a level. Weight in a distant band can pull a mark far out, and the centre too.", "Densities of states are of both spins, and are converged to about 5%, except beside narrow peaks and in dips. Those at the Fermi level are averaged over about 0.1 eV, so beside a steep edge they take in its tail.", "The rest of the states lies in shells that aren't named, such as most elements' outer s, or in no orbital, as between the atoms. Most metals' empty p shells aren't projected on, so their neighbours' counts and shares take in part of that weight.", "These states are calculated without spin–orbit coupling, which would split Pt 5d.", "The remaining notes are on the crystal's structure and ground state.", "The magnetic orders were compared without spin–orbit coupling, which is strong on Rh, and can change which is lowest.", "r²SCAN can give a metal moments that are too large, or that the real one lacks, and can choose the wrong order."], "structure": {"cell": {"a": 3.912, "c": 11.739}, "sites": [["Mn", "2g", 0, 0, 0.3329], ["Rh", "1a", 0, 0, 0], ["Pt", "1c", 0.5, 0.5, 0], ["Pt", "2e", 0, 0.5, 0.5], ["Pt", "2h", 0.5, 0.5, 0.3347], ["Pt", "4i", 0, 0.5, 0.1681]], "relaxed_in": "r²SCAN", "starting_structure": "a calculated one from the Alexandria database"}, "values": {"filled_shells": {"Mn 3d": {"electrons_per_atom": 5.5, "centre_eV": -2.97, "lower_mark_eV": -5.4, "upper_mark_eV": -1.0}, "Rh 4d": {"electrons_per_atom": 8.2, "centre_eV": -2.72, "lower_mark_eV": -5.8, "upper_mark_eV": -0.5}, "Pt 5d": {"electrons_per_atom": 9.0, "centre_eV": -3.53, "lower_mark_eV": -6.0, "upper_mark_eV": -0.9}}, "states_at_the_fermi_level_per_eV_per_atom": 0.97, "mean_states_per_eV_per_atom_in_ranges_from_the_fermi_level": {"−1.5 to 0 eV": 1.13, "−0.3 to 0 eV": 0.94, "0 to 0.3 eV": 0.89, "0 to 1.5 eV": 0.49}, "shares_at_the_fermi_level_percent": {"Pt 5d": 76, "Rh 4d": 14, "Mn 3d": 3, "the rest": 7}, "states_at_the_fermi_level_per_eV_per_atom_of_its_element": {"Mn 3d": 0.17, "Rh 4d": 1.6, "Pt 5d": 0.98}}, "ground_state": {"method": "r²SCAN", "program": "our DFT code", "energy_above_hull_meV_per_atom": 10, "magnetic_order": "antiferromagnetic"}, "notes_on_the_results": {"notes": ["Within 1.5 eV of the Fermi level the density of states, per eV and atom and averaged over about 0.1 eV, is highest (1.38) at −1.30 eV. Within 1.5 eV of the Fermi level it is lowest (0.16) at the upper end of that range."]}, "run_times": {"this_property": ["Our DFT code, r²SCAN single point with density of states (24 atoms, 147 k-points, 864-point k-mesh for the density of states, spin-polarised): 6.4 min on 16 vCPUs (Intel Xeon)."]}}